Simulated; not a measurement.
{"material": "amorphous Ge₂₀Sb₂₀Si₁₄Te₄₆", "family": "selector and phase-change alloys", "design": {"base": "Te", "second": "Sb", "second_percent": 20, "third": "Si", "third_percent": 14, "fourth": "Ge", "fourth_percent": 20}, "nominal_atomic_percent": {"Ge": 20.0, "Sb": 20.0, "Si": 14.0, "Te": 46.0}, "method": "One cell of this glass, which learned potentials quenched from the melt and DFT then relaxed. One cell's values scatter about the glass's. The melts were cooled under a load, which was chosen to bring six trial glasses near their measured densities. So fast a quench leaves more disorder than a real glass has, and the composition may really crystallise or unmix. VASP then calculated the cells in r²SCAN+rVV10 at one k-point, without spin. A cell counts as relaxed if no force is over 0.15 eV/Å. A learned potential proposes how the ions follow a strain or a field, and directions in which it slides are pinned. That can leave one cell's modulus a fifth too high. The moduli are Voigt's averages, an upper bound. Neighbours are counted within 0.4 Å of the sum of their covalent radii but not across four-membered rings, and their means are over the atoms. The mean bond length averages each kind of bond's median. The formation energy is from the elements' crystals and molecules, whose runs had their own cutoff and k-meshes, with no correction. The electrons' responses are plain r²SCAN's. The spectrum is of independent electrons on a finer mesh, with the empty bands raised by HSE06's shift. Tauc's line is fitted where α is 100,000 to 400,000 per cm. The index is at 1550 nm, from that spectrum alone. The index leaves out the defects' absorption, below the Tauc gap or under 0.25 eV in r²SCAN. A nearly gapless cell's index can be a fifth from the others'.", "check_against_measurements": {"summary": "Against measurements on chalcogenide films and glasses, this method's mean error, and its root-mean-square error in a change, were: density 3% low and 4% (32 cases, and 1 with no value); Young's modulus 14% low and 20% (32 cases); index 7% high and 11% (18 cases); dielectric constant κ 4% high and 24% (8 cases, and 2 with no value); Tauc gap 22% low and 29% (27 cases). Over amorphous materials of all sorts, they were 1% high and 2% for 50 bond lengths, and 1% high and 13% for 53 coordination numbers. Between like materials the Tauc gap did no better than predicting no change. There were too few cases to judge dielectric constant κ. No formation energy or thermal conductivity was compared.", "properties": {"density": {"bar": "met", "least_change_taken_as_resolved": "10%"}, "Young's modulus": {"bar": "missed, with an error in a change of 20%, against a bar of 13% and 44% for predicting no change", "least_change_taken_as_resolved": "22%"}, "refractive index": {"bar": "missed, with an error in a change of 11%, against a bar of 3.5% and 22% for predicting no change", "least_change_taken_as_resolved": "13%"}, "mean bond length": {"bar": "missed, with an error in a change of 2.7% among films, against a bar of 2% and 22% for predicting no change", "least_change_taken_as_resolved": "4%"}, "mean coordination number": {"bar": "missed, with an error in a change of 13% (15% among films), against a bar of 10% and 69% for predicting no change", "least_change_taken_as_resolved": "17%"}}, "failed": {"Tauc gap, between like materials": "an error in a change of 29%, against a bar of 9% and 24% for predicting no change"}}, "atoms_in_the_cell": {"Ge": 20, "Sb": 20, "Si": 14, "Te": 46}, "density_g_per_cm3": 5.156, "youngs_modulus_gpa": 23.427, "mean_coordination": 2.92, "mean_bond_length_angstrom": 2.673, "formation_energy_ev_per_atom": 0.057, "bulk_modulus_gpa": 18.559, "shear_modulus_gpa": 9.083, "failures": [], "structure_from_the_learned_potential": {"cubic_cell_side_angstrom": 14.737, "positions_angstrom": {"Ge": [[6.037, 2.998, 10.851], [1.513, 14.546, 5.606], [8.384, 5.003, 13.4], [7.887, 4.843, 2.788], [10.963, 5.904, 10.425], [8.062, 0.135, 1.98], [12.119, 1.753, 7.853], [5.282, 7.914, 3.461], [12.266, 4.995, 12.428], [0.173, 10.944, 0.464], [5.591, 12.22, 1.519], [13.575, 8.469, 6.982], [8.396, 2.947, 11.713], [6.033, 0.524, 3.245], [6.757, 5.485, 0.62], [0.668, 3.158, 6.868], [6.003, 8.474, 12.49], [13.035, 5.475, 9.107], [13.811, 7.453, 2.697], [11.035, 6.057, 5.976]], "Sb": [[6.569, 12.328, 10.635], [4.502, 9.928, 5.095], [4.684, 4.929, 6.205], [1.987, 4.156, 12.386], [3.445, 7.315, 7.442], [11.344, 12.629, 2.731], [11.168, 9.644, 6.718], [3.265, 6.135, 3.263], [9.282, 13.151, 6.042], [10.567, 4.48, 2.806], [5.935, 3.154, 3.761], [2.305, 10.25, 1.981], [6.094, 8.337, 0.923], [5.254, 3.222, 0.941], [5.367, 5.505, 10.221], [4.338, 10.502, 14.673], [3.222, 2.442, 6.89], [1.886, 12.286, 9.914], [9.033, 11.997, 8.795], [8.576, 9.886, 1.177]], "Si": [[9.721, 14.338, 9.686], [1.879, 6.847, 5.399], [14.179, 13.186, 0.097], [0.14, 6.664, 10.027], [13.2, 11.209, 11.749], [0.228, 5.191, 5.669], [13.573, 13.885, 2.212], [5.298, 10.635, 9.073], [6.106, 11.595, 3.848], [13.003, 12.185, 9.538], [13.222, 6.13, 6.861], [14.51, 2.025, 14.657], [3.904, 0.342, 10.9], [11.222, 10.726, 9.094]], "Te": [[4.019, 5.972, 12.979], [1.175, 0.027, 13.967], [5.932, 13.662, 5.299], [2.175, 5.396, 9.103], [11.487, 9.38, 11.229], [9.701, 7.362, 7.762], [7.866, 2.175, 0.338], [4.157, 8.947, 10.538], [12.75, 10.056, 1.598], [7.314, 6.729, 4.564], [1.814, 7.55, 1.249], [3.782, 12.248, 7.871], [10.008, 0.497, 3.594], [10.275, 3.644, 5.543], [14.192, 3.119, 9.254], [9.098, 0.829, 7.539], [0.693, 12.916, 3.613], [10.979, 7.229, 3.589], [8.83, 0.33, 11.961], [1.613, 0.358, 9.88], [6.932, 4.524, 7.8], [0.6, 10.238, 12.707], [7.801, 10.454, 12.287], [14.705, 12.205, 7.717], [2.626, 1.916, 4.203], [1.416, 3.869, 0.399], [9.931, 3.543, 9.663], [4.242, 14.422, 1.555], [0.351, 8.85, 4.816], [6.581, 9.636, 7.116], [14.297, 4.767, 3.33], [12.266, 14.618, 9.941], [7.788, 6.66, 11.317], [5.659, 0.992, 9.2], [0.33, 9.011, 9.085], [4.302, 2.091, 12.675], [14.603, 6.431, 12.556], [12.138, 12.878, 13.37], [8.425, 10.553, 3.91], [13.284, 1.621, 2.086], [4.11, 12.881, 12.135], [12.075, 12.635, 5.494], [7.943, 12.703, 0.381], [10.666, 5.962, 14.37], [12.851, 2.436, 12.788], [13.914, 1.271, 5.758]]}}, "structure_relaxed_by_dft": {"cubic_cell_side_angstrom": 14.841, "positions_angstrom": {"Ge": [[6.167, 3.076, 11.127], [1.617, 14.669, 5.514], [8.541, 5.099, 13.507], [8.13, 5.017, 2.777], [11.092, 5.841, 10.481], [8.041, 0.162, 2.004], [12.291, 1.719, 7.892], [5.329, 7.996, 3.527], [12.428, 5.01, 12.514], [0.053, 10.914, 0.456], [5.37, 12.439, 1.586], [13.701, 8.461, 7.059], [8.601, 2.974, 11.861], [6.03, 0.654, 3.281], [7.102, 5.793, 0.644], [0.753, 3.131, 6.935], [5.964, 8.592, 12.621], [13.173, 5.436, 9.198], [13.948, 7.326, 2.706], [11.148, 6.045, 6.059]], "Sb": [[6.629, 12.422, 10.637], [4.491, 9.98, 5.161], [4.684, 5.023, 6.216], [2.051, 4.147, 12.559], [3.399, 7.333, 7.527], [11.412, 12.617, 2.741], [11.295, 9.634, 6.727], [3.353, 6.159, 3.334], [9.296, 13.289, 6.049], [10.804, 4.571, 2.827], [6.234, 3.291, 3.791], [2.17, 10.3, 2.017], [5.894, 8.556, 0.914], [5.524, 3.562, 0.992], [5.475, 5.528, 10.298], [4.143, 10.735, 14.834], [3.343, 2.446, 6.795], [1.945, 12.401, 10.004], [9.119, 12.083, 8.828], [8.442, 10.097, 1.174]], "Si": [[9.844, 14.404, 9.739], [1.877, 6.817, 5.454], [14.211, 13.166, 0.072], [0.166, 6.663, 10.129], [13.262, 11.245, 11.785], [0.24, 5.16, 5.753], [13.603, 13.92, 2.168], [5.336, 10.669, 9.161], [5.982, 11.779, 3.899], [13.104, 12.208, 9.557], [13.352, 6.112, 6.955], [14.582, 1.93, 14.69], [3.999, 0.425, 10.994], [11.299, 10.768, 9.093]], "Te": [[4.066, 5.98, 13.114], [1.112, 14.728, 14.041], [5.868, 13.875, 5.345], [2.225, 5.396, 9.213], [11.549, 9.426, 11.238], [9.776, 7.401, 7.794], [7.998, 2.187, 0.308], [4.131, 9.042, 10.672], [12.72, 10.073, 1.662], [7.403, 6.833, 4.618], [1.9, 7.563, 1.278], [3.855, 12.317, 7.949], [9.975, 0.434, 3.652], [10.368, 3.656, 5.547], [14.353, 3.075, 9.297], [9.241, 0.832, 7.604], [0.638, 13.038, 3.609], [11.16, 7.293, 3.71], [8.869, 0.27, 11.977], [1.7, 0.37, 9.96], [6.945, 4.598, 7.837], [0.561, 10.29, 12.772], [7.823, 10.556, 12.355], [0.037, 12.284, 7.802], [2.569, 1.99, 4.132], [1.421, 3.712, 0.446], [10.047, 3.492, 9.699], [4.182, 14.717, 1.626], [0.323, 8.784, 4.811], [6.559, 9.659, 7.157], [14.358, 4.666, 3.444], [12.407, 14.654, 9.979], [7.806, 6.821, 11.452], [5.714, 1.214, 9.321], [0.37, 9.006, 9.16], [4.33, 2.113, 12.86], [14.712, 6.459, 12.686], [12.177, 12.872, 13.425], [8.331, 10.78, 3.915], [13.016, 1.477, 1.787], [4.241, 13.047, 12.204], [12.105, 12.725, 5.547], [7.714, 12.811, 0.327], [10.876, 6.035, 14.436], [13.007, 2.447, 12.782], [14.093, 1.24, 5.801]]}}, "run_times": ["melt and quench on a learned NEP in LAMMPS, and an anneal on PET-MAD-S 1.6, 6 runs (100 atoms): 639 to 701 s each on 4 vCPUs (Intel Xeon).", "r²SCAN+rVV10 relaxation in VASP, 6 runs (100 atoms): 648 to 1,335 s each on 16 vCPUs (AMD EPYC, Intel Xeon).", "r²SCAN response to a field in VASP, with no result, 2 runs: 56 to 175 s each on 16 vCPUs (AMD EPYC, Intel Xeon).", "r²SCAN+rVV10 elastic constants in VASP, 6 runs (100 atoms): 743 to 1,205 s each on 16 vCPUs (AMD EPYC, Intel Xeon).", "HSE06 levels in VASP, 4 runs (100 atoms): 164 to 199 s each on 16 vCPUs (AMD EPYC, Intel Xeon).", "r²SCAN optical spectrum in VASP, 4 runs (100 atoms): 378 to 687 s each on 16 vCPUs (AMD EPYC, Intel Xeon).", "r²SCAN response to a field in VASP, 2 runs (100 atoms): 1,550 to 2,599 s each on 16 vCPUs (Intel Xeon).", "r²SCAN+rVV10 force constants in VASP (100 atoms): 1,156 s on 16 vCPUs (AMD EPYC)."]}